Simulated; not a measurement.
{"formula": "OsCl2F2", "space_group": "Cmmm", "property": "magnetic ordering temperature, exchange couplings and magnons", "method": {"name": "r²SCAN+rVV10 fit to collinear orders' energies, with a classical Monte Carlo", "program": "The DFT code and UppASD 6.0.2", "known_error": "On insulators in our tests, it came within a quarter of the measured ordering temperature for 8 of 17, and was mostly too high."}, "notes": ["The couplings are from the energies of collinear orders, with the relaxed crystal held. 18 runs were made, in cells of up to 20 atoms. The k-meshes have 30 to 72 points.", "The magnons are from linear spin-wave theory without anisotropy.", "The Curie–Weiss temperature is much rougher than an ordering temperature, and can have the wrong sign where couplings compete.", "A coupling's neighbours are the number of such pairs that an atom of its first site has, on average.", "With the same couplings, quantum spins S would have mean-field and Curie–Weiss temperatures (S + 1)/S times as large as these classical ones.", "The values leave out spin–orbit coupling.", "The remaining notes are on the crystal's structure and ground state.", "Without a U, the gap in r²SCAN+rVV10 of a compound with moments on an open d shell can be several times too narrow.", "The magnetic orders were compared without spin–orbit coupling, which is strong on Os, and can change which is lowest.", "r²SCAN+rVV10 can choose the wrong magnetic order, or give one to a crystal that really has none."], "caution": "The crystal's structure or ground state is in some doubt; see the notes after the results.", "structure": {"cell": {"a": 7.301, "b": 6.735, "c": 3.548}, "sites": [["Os", "2a", 0, 0, 0], ["Cl", "4j", 0, 0.2304, 0.5], ["F", "4g", 0.2583, 0, 0]], "relaxed_in": "r²SCAN+rVV10", "starting_structure": "a calculated one, made by putting other elements into a structure from the Materials Project or the Crystallography Open Database and relaxing it with the learned potential PET-OMat"}, "values": {"neel_temperature_K": 67, "mean_field_temperature_K": 160, "curie_weiss_temperature_K": -201, "model_keeps_the_order": true, "magnon_bandwidth_meV": 45, "fastest_magnon_speed_km_per_s": 24, "slowest_magnon_speed_km_per_s": 7.6, "mean_spins_with_what_they_induce_μB": {"Os": 2.0}, "chief_couplings": [{"pair": "Os–Os", "distance_Å": 3.55, "neighbours": 2, "spins": "opposed", "J_meV": -18.8}, {"pair": "Os–Os", "distance_Å": 4.97, "neighbours": 4, "spins": "parallel", "J_meV": -1.1}, {"pair": "Os–Os", "distance_Å": 6.1, "neighbours": 8, "spins": "opposed", "J_meV": -1.2}, {"pair": "Os–Os", "distance_Å": 7.1, "neighbours": 2, "spins": "parallel", "J_meV": -0.4}, {"pair": "Os–Os", "distance_Å": 7.3, "neighbours": 2, "spins": "parallel", "J_meV": -0.11}]}, "ground_state": {"method": "r²SCAN+rVV10", "program": "dft", "energy_above_hull_meV_per_atom": 0, "magnetic_order": "antiferromagnetic"}, "notes_on_the_results": {"notes": ["They are fitted to E = −Σ J e·e over pairs of unit vectors, so a positive J favours parallel spins. There are 6 couplings, out to 7.3 Å, which take in those of longer bonds. Of the couplings, 1 is too small to tell from none, and taken as none. The fit misses the energies by 0.13 meV per spin, where those energies span 47 meV per spin.", "All of one atom's couplings add up to: Os +41.4 meV. In such a sum each counts as positive where it favours this order. In the model, parallel spins lie 47 meV per spin above this order, with the structure held.", "In the model this order is stable against every small turn, so no spiral, canting or other order lies lower.", "The remaining notes are on the crystal's structure and ground state.", "The crystal's relaxation moved far from the starting structure.", "By the formula's charges, its Os has four 5d electrons, and in an octahedron spin–orbit coupling usually leaves such an ion with no moment (J = 0). So the real crystal may well have no moments on Os, and no order of them. In our tests K₂OsBr₆ and Ba₂YIrO₆ kept their moments even with the coupling, though both are really non-magnetic (Warzanowski et al., doi:10.1103/PhysRevB.108.125120, 2023; and Hammerath et al., arXiv:1707.06027, 2017)."]}, "run_times": {"this_property": ["r²SCAN+rVV10 single point, 14 runs (spin-polarised): from 7 s (10 atoms, 60 k-points) to 25 s (20 atoms, 36 k-points) on 4 vCPUs (Intel Xeon), summing to 3.5 min.", "r²SCAN+rVV10 single point, 4 runs (20 atoms, 30 k-points, spin-polarised): 4 to 8 s each on 16 vCPUs, summing to 27 s.", "UppASD, classical Heisenberg Monte Carlo temperature scan with the model's ground state and spin waves (2 spins and 18 couplings per cell, supercells of some thousands of spins): 33 s on 16 vCPUs (AMD EPYC).", "Together these used 30 vCPU-minutes."]}}